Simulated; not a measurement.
{"material": "amorphous SiO₂/largely crystalline HfO₂ with an oxide layer of Y, at 3.6×10¹⁴ cations/cm²", "family": "thinner and thicker dipole layers between amorphous silica and largely crystalline hafnia", "design": {"dopant": "Y", "codopant": null, "share": 50, "cations": 4}, "added_cations_1e14_per_cm2": {"Y": 3.63}, "method": "Learned potentials made this structure. NEP89 quenched the two films, and PET-MAD relaxed them, and then, with every mass set to 25 u, melted the middle of the stack at 5000 K, held it at 3200 K for 4.5 ps, cooled it to 1400 K in 9 ps and then to 100 K, and relaxed it. r²SCAN at 500 eV (PAW, Γ point, dipole correction) then relaxed it for up to 12 steps, towards 0.12 eV/Å. Atoms tagged 0 stayed where the potentials put them, and those tagged 2 moved as one body. The undoped stacks' and crystalline oxides' values were calculated beforehand in the DFT code, with the same PAW files. A threshold shift is the vacuum step of a blank, which is the same stack with a layer of HfO₂, less this stack's. The blank's layer has as many cations as this one. What HSE06 adds to the blank is taken from a blank with eight. No cell was tested for whether bonds still join the silica to the hafnia.", "check_against_measurements": "At this dose the method failed its check. With La, Al and Y, mean shifts from the blank were 0.165 V off, where predicting no shift gives 0.166, though the three came out in the measured order. From the stack with no layer, which wasn't the check's zero, they were 0.05 V off. The measured values were interpolated or scaled from other doses, and the other elements and quantities are unchecked at this one. Measured with Y alone, in other stacks: −0.14 V for 0.1 nm of its oxide, and −0.22 V for 0.7 nm (Zheng et al., IEEE Transactions on Electron Devices, 2022).", "limits": "There is no silicon channel, gate metal or fixed charge, and the layer was put at the interface by hand. The potentials have no explicit long-range electrostatics. PET-MAD's energies favour large dipoles more than r²SCAN's do, so it probably exaggerates differences between layers. The slab's free faces can set its gap. The melt's height is fixed by an assumed volume for each oxide, which the added thickness mostly repeats.", "note": "This is one small glass. Its step scatters from glass to glass by 0.6 to 1.2 V, depending on the layer, so only the mean of many is a prediction. A state's shares are as the DFT code divides it among the atoms, and another division would give other shares.", "zero_of_the_shifts": "The blank only adds HfO₂ to HfO₂, which should shift nothing, yet its vacuum step lies 0.21 ± 0.05 V from that of the stack with no layer, for an unknown cause. So the zero of these shifts is unsure by about that much, and those from the blank were mostly more negative than the measured ones. This layer's mean shift is negative from the blank and positive from the stack with no layer, so the calculation doesn't show which way it moves a threshold.", "threshold_shift_of_all_cells_V": {"mean": -0.165, "standard_error": 0.071, "cells": 128, "mean_from_the_stack_with_no_layer": 0.048}, "r2SCAN": {"vacuum_step_hafnia_less_silica_eV": -1.089, "slab_gap_eV": 4.402, "highest_filled_state_shares": {"O": 0.95, "Si": 0.02, "Hf": 0.01, "Y": 0.01}, "lowest_empty_state_shares": {"O": 0.39, "Si": 0.0, "Hf": 0.61, "Y": 0.0}, "threshold_shift_V": -0.507, "largest_force_left_eV_per_angstrom": 0.117, "dopants": {"Y": {"effective_coordination_number": 5.0, "oxygen_bond_angstrom": 2.242, "share_of_its_oxygens_on_Si": 0.53, "share_of_its_oxygens_on_Hf": 0.65}}, "Si_O_Si_bridges": 42, "oxygens_on_one_Si": 12, "O_O_bonds": 0}, "structure_from_the_learned_potentials": {"cell_angstrom": [10.5, 10.5, 28.0], "elements": "O O Si O O O O O O Si Si O Si Si Si O O O Si O O O Si O O O Si Si O O Si O O O Si O Si O O Si O O O O O Si O Si O Si Si O O Si Si Si O O O O O Si O O O O Si Si O O O O Hf O O Hf Hf O O Hf O O O Hf O O O O O O O O O Hf O O O Hf Hf O O Hf O Hf O O Hf O Hf O Hf O O O Hf O Hf Hf O O O O O Hf Hf O Hf Hf Hf Hf O O O O O O Hf O O O O Hf O O Y Y O O Y O O O Y O", "tags": "0111101110000010111110111110000101101110001000100110001101101110110101012112212111112221121122221122211112222121211112222211211211111122112222221111111111", "positions_angstrom": [[4.499, 5.243, 8.182], [1.832, 3.328, 10.093], [3.539, 2.509, 14.467], [7.266, 8.275, 13.752], [4.225, 8.717, 12.235], [5.368, 9.921, 8.011], [4.099, 2.772, 16.012], [0.456, 10.08, 10.877], [5.531, 4.711, 10.424], [0.792, 3.009, 8.832], [7.914, 2.068, 6.558], [8.447, 5.785, 8.691], [2.76, 0.124, 5.817], [0.438, 2.083, 6.047], [9.15, 6.15, 10.123], [2.792, 8.955, 5.404], [3.254, 6.399, 13.605], [9.723, 7.659, 10.361], [1.699, 6.432, 13.097], [1.198, 7.683, 12.156], [8.561, 0.323, 10.48], [0.823, 3.657, 5.662], [4.778, 8.656, 10.761], [6.148, 1.102, 10.038], [9.447, 9.001, 12.647], [8.003, 5.766, 11.227], [1.573, 4.82, 10.688], [3.788, 9.513, 8.205], [1.086, 4.467, 8.113], [6.609, 2.054, 5.552], [2.963, 7.455, 6.235], [4.934, 7.198, 10.039], [4.731, 3.863, 5.927], [4.042, 1.162, 13.83], [4.441, 5.712, 9.726], [4.02, 1.155, 5.399], [4.54, 5.357, 13.766], [0.792, 6.352, 14.437], [6.338, 9.176, 10.681], [8.201, 5.135, 7.234], [9.337, 1.757, 5.804], [6.716, 5.608, 6.665], [10.06, 1.655, 12.407], [8.079, 3.522, 7.262], [2.84, 0.066, 7.436], [6.01, 0.874, 8.427], [5.719, 5.814, 12.71], [5.057, 2.26, 6.085], [9.622, 5.495, 6.464], [9.994, 0.966, 10.915], [7.05, 0.096, 11.003], [3.342, 8.028, 7.712], [1.396, 0.926, 5.357], [5.08, 5.308, 6.652], [9.889, 6.238, 15.233], [6.598, 4.933, 11.627], [7.493, 1.018, 7.748], [1.421, 4.998, 12.319], [3.978, 3.855, 13.604], [1.676, 6.366, 6.252], [2.886, 5.666, 10.268], [8.178, 9.581, 13.512], [10.201, 2.19, 9.81], [4.261, 6.503, 5.854], [3.699, 9.488, 9.818], [7.188, 3.599, 12.27], [0.707, 5.04, 6.601], [10.48, 8.618, 11.484], [0.707, 1.94, 7.629], [10.478, 5.191, 10.333], [5.08, 1.998, 7.698], [7.248, 0.15, 12.635], [8.94, 4.78, 21.104], [8.821, 10.237, 14.844], [7.14, 10.187, 17.144], [3.688, 2.193, 22.209], [7.188, 2.194, 22.211], [9.194, 2.891, 14.92], [5.437, 6.142, 22.584], [1.93, 9.307, 16.987], [1.907, 10.303, 18.904], [5.401, 10.317, 19.025], [7.104, 7.737, 16.938], [8.916, 9.071, 17.183], [0.184, 8.917, 20.828], [8.941, 3.338, 22.633], [3.688, 8.916, 20.825], [7.071, 2.54, 16.778], [5.526, 4.987, 18.906], [3.692, 6.194, 20.626], [8.692, 5.566, 14.356], [5.43, 5.455, 15.133], [7.182, 8.915, 20.826], [8.933, 10.029, 21.111], [7.186, 6.196, 20.626], [8.934, 0.894, 22.584], [3.735, 5.031, 17.07], [0.01, 6.318, 18.522], [5.436, 10.032, 21.114], [7.193, 3.666, 20.818], [1.937, 3.336, 22.627], [0.158, 1.24, 18.5], [7.283, 5.121, 16.867], [6.93, 6.936, 15.096], [10.301, 5.296, 16.576], [0.188, 6.197, 20.624], [5.441, 4.782, 21.102], [5.437, 0.897, 22.59], [0.185, 7.439, 22.214], [9.014, 10.296, 18.955], [3.687, 7.44, 22.214], [1.913, 2.593, 14.766], [8.932, 8.584, 22.638], [5.487, 7.501, 18.774], [8.826, 3.533, 16.831], [8.866, 7.598, 18.676], [7.226, 6.364, 18.524], [0.186, 2.193, 22.208], [1.936, 6.14, 22.58], [3.69, 3.664, 20.816], [1.936, 0.894, 22.581], [0.184, 0.945, 20.625], [0.577, 7.923, 17.506], [7.104, 1.206, 18.443], [7.183, 7.44, 22.215], [0.064, 10.452, 16.904], [5.506, 3.906, 17.032], [1.936, 10.028, 21.109], [5.359, 8.947, 17.328], [3.777, 6.304, 18.543], [1.84, 5.39, 18.872], [0.143, 2.542, 16.904], [5.294, 2.369, 18.481], [1.873, 9.694, 15.044], [3.694, 0.945, 20.627], [1.936, 8.583, 22.637], [3.711, 1.121, 18.536], [8.94, 5.014, 18.93], [7.184, 0.946, 20.628], [0.188, 3.666, 20.814], [5.433, 8.587, 22.643], [1.94, 4.78, 21.102], [8.937, 6.142, 22.582], [5.439, 3.34, 22.629], [9.15, 3.701, 12.976], [0.108, 1.085, 14.829], [8.85, 2.304, 18.558], [5.224, 8.311, 15.413], [3.912, 9.567, 14.121], [3.347, 7.937, 17.51], [9.179, 7.598, 15.686], [2.119, 2.336, 18.429], [1.98, 3.737, 16.75], [3.821, 10.407, 16.923]]}, "structure_after_r2SCAN": {"cell_angstrom": [10.5, 10.5, 28.0], "elements": "O O Si O O O O O O Si Si O Si Si Si O O O Si O O O Si O O O Si Si O O Si O O O Si O Si O O Si O O O O O Si O Si O Si Si O O Si Si Si O O O O O Si O O O O Si Si O O O O Hf O O Hf Hf O O Hf O O O Hf O O O O O O O O O Hf O O O Hf Hf O O Hf O Hf O O Hf O Hf O Hf O O O Hf O Hf Hf O O O O O Hf Hf O Hf Hf Hf Hf O O O O O O Hf O O O O Hf O O Y Y O O Y O O O Y O", "tags": "0111101110000010111110111110000101101110001000100110001101101110110101012112212111112221121122221122211112222121211112222211211211111122112222221111111111", "positions_angstrom": [[4.499, 5.243, 8.182], [1.794, 3.333, 10.115], [3.362, 2.615, 14.294], [7.24, 8.215, 13.537], [4.198, 8.738, 12.211], [5.368, 9.921, 8.011], [3.91, 2.894, 15.836], [0.415, 10.089, 10.757], [5.458, 4.704, 10.406], [0.792, 3.009, 8.832], [7.914, 2.068, 6.558], [8.447, 5.785, 8.691], [2.76, 0.124, 5.817], [0.438, 2.083, 6.047], [9.106, 6.15, 10.125], [2.792, 8.955, 5.404], [3.175, 6.486, 13.504], [9.613, 7.676, 10.369], [1.622, 6.511, 13.02], [1.166, 7.739, 12.039], [8.517, 0.316, 10.422], [0.823, 3.657, 5.662], [4.754, 8.665, 10.744], [6.116, 1.119, 10.034], [9.475, 9.104, 12.626], [7.967, 5.691, 11.206], [1.533, 4.839, 10.68], [3.788, 9.513, 8.205], [1.086, 4.467, 8.113], [6.609, 2.054, 5.552], [2.963, 7.455, 6.235], [4.899, 7.208, 10.022], [4.731, 3.863, 5.927], [3.866, 1.273, 13.644], [4.398, 5.725, 9.712], [4.02, 1.155, 5.399], [4.424, 5.418, 13.637], [0.713, 6.53, 14.355], [6.312, 9.183, 10.652], [8.201, 5.135, 7.234], [9.337, 1.757, 5.804], [6.716, 5.608, 6.665], [10.008, 1.628, 12.333], [8.079, 3.522, 7.262], [2.84, 0.066, 7.436], [6.01, 0.874, 8.427], [5.661, 5.863, 12.647], [5.057, 2.26, 6.085], [9.622, 5.495, 6.464], [9.951, 0.962, 10.838], [7.016, 0.102, 10.975], [3.342, 8.028, 7.712], [1.396, 0.926, 5.357], [5.08, 5.308, 6.652], [9.779, 6.284, 15.072], [6.523, 4.924, 11.6], [7.493, 1.018, 7.748], [1.352, 5.053, 12.298], [3.843, 3.938, 13.415], [1.676, 6.366, 6.252], [2.84, 5.682, 10.239], [8.122, 9.551, 13.442], [10.154, 2.217, 9.775], [4.261, 6.503, 5.854], [3.677, 9.508, 9.812], [7.047, 3.57, 12.239], [0.707, 5.04, 6.601], [10.432, 8.659, 11.415], [0.707, 1.94, 7.629], [10.451, 5.219, 10.306], [5.08, 1.998, 7.698], [7.224, 0.164, 12.599], [8.744, 4.945, 20.886], [8.686, 10.151, 14.837], [6.936, 10.354, 16.937], [3.492, 2.358, 21.991], [6.992, 2.359, 21.993], [9.006, 2.838, 14.747], [5.241, 6.307, 22.366], [1.747, 9.429, 16.804], [1.738, 10.43, 18.692], [5.198, 10.457, 18.81], [6.93, 7.917, 16.771], [8.73, 9.235, 16.938], [-0.012, 9.082, 20.61], [8.745, 3.503, 22.415], [3.492, 9.081, 20.607], [6.869, 2.701, 16.57], [5.348, 5.139, 18.678], [3.496, 6.359, 20.408], [8.692, 5.516, 14.159], [5.271, 5.493, 15.023], [6.986, 9.08, 20.608], [8.736, 10.194, 20.893], [6.99, 6.361, 20.408], [8.737, 1.059, 22.365], [3.537, 5.171, 16.867], [-0.179, 6.452, 18.314], [5.24, 10.197, 20.896], [6.996, 3.831, 20.599], [1.741, 3.5, 22.409], [-0.023, 1.385, 18.295], [7.147, 5.296, 16.638], [6.765, 7.009, 14.975], [10.191, 5.351, 16.408], [-0.008, 6.362, 20.406], [5.244, 4.947, 20.884], [5.241, 1.062, 22.372], [-0.011, 7.604, 21.996], [8.817, 10.442, 18.726], [3.49, 7.605, 21.996], [1.739, 2.702, 14.578], [8.736, 8.749, 22.42], [5.298, 7.642, 18.572], [8.652, 3.629, 16.585], [8.707, 7.742, 18.465], [7.065, 6.523, 18.321], [-0.01, 2.358, 21.99], [1.74, 6.305, 22.362], [3.494, 3.829, 20.598], [1.74, 1.058, 22.363], [-0.012, 1.11, 20.406], [0.42, 8.021, 17.262], [6.905, 1.363, 18.231], [6.987, 7.605, 21.997], [-0.082, 10.582, 16.726], [5.327, 4.064, 16.825], [1.74, 10.192, 20.891], [5.186, 9.08, 17.14], [3.586, 6.444, 18.328], [1.659, 5.528, 18.675], [-0.023, 2.669, 16.714], [5.101, 2.509, 18.28], [1.68, 9.842, 14.856], [3.498, 1.11, 20.408], [1.74, 8.748, 22.418], [3.535, 1.263, 18.305], [8.748, 5.168, 18.734], [6.988, 1.111, 20.409], [-0.008, 3.83, 20.596], [5.237, 8.752, 22.425], [1.744, 4.944, 20.884], [8.74, 6.307, 22.364], [5.243, 3.505, 22.411], [9.035, 3.684, 12.835], [0.015, 1.117, 14.65], [8.658, 2.447, 18.326], [5.115, 8.39, 15.206], [3.753, 9.702, 14.01], [3.181, 8.064, 17.272], [8.955, 7.561, 15.56], [1.935, 2.463, 18.235], [1.789, 3.878, 16.57], [3.65, 10.532, 16.677]]}, "run_times": ["melt and quench of 2 cells with the learned potential PET-MAD, 64 runs (154 atoms): 2,004 to 4,438 s each on 4 vCPUs (AMD EPYC, Intel Xeon).", "r²SCAN relaxation, 128 runs (154 atoms): 98 to 738 s each on 16 vCPUs (AMD EPYC, Intel Xeon).", "HSE06 single point, 4 runs (154 atoms): 364 to 607 s each on 16 vCPUs (AMD EPYC)."]}